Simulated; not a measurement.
{"formula": "MoCo2Ru", "space_group": "P4/mmm", "property": "Mössbauer parameters", "of": {"nucleus": "99Ru"}, "method": {"name": "r²SCAN", "program": "dft", "known_error": "In our tests its isomer shifts missed 11 measured ones by 0.06 mm/s on average, of a range of 1.9."}, "notes": ["The parameters are for atoms at rest. Velocities are for the γ ray of 89.4 keV. The coupling is eQVzz, for the excited level's tabulated quadrupole moment Q of +231 mb (Stone, IAEA, INDC(NDS)-0833, 2021).", "The hyperfine field rests on the calculated magnetic order, leaves out its orbital and dipolar parts, which can be as large, and isn't given as a value. In our tests on two oxides, with parallel spins, it was 0.9 and 2.9 times the measured one.", "The isomer shift is against Ru metal, from the density at the nucleus by a straight line that is fitted to the measured shifts of 11 sites. Four of those are complex ions, which we calculated in salts of our own choice. We haven't compared this nucleus's calculated couplings with measured ones.", "The gradients are those of the magnetic state, whose order, uneven filling of the orbitals or slight distortion can give a site a gradient or an asymmetry that the structure's symmetry forbids.", "The remaining notes are on the crystal's structure and ground state.", "r²SCAN puts the magnetic metals Cr, Fe and Co too low in energy beside many of their compounds, so one that has been made can seem unstable, most of all where that element is among its competing phases.", "r²SCAN can give a metal moments that are too large, or that the real one lacks, and can choose the wrong order."], "structure": {"cell": {"a": 3.691, "c": 3.674}, "sites": [["Mo", "1a", 0, 0, 0], ["Co", "2e", 0, 0.5, 0.5], ["Ru", "1c", 0.5, 0.5, 0]], "relaxed_in": "r²SCAN", "starting_structure": "a calculated one from the Alexandria database"}, "values": {"sites": {"Ru": {"isomer_shift_mm_per_s": 0.09, "quadrupole_coupling_mm_per_s": -0.04, "Vzz_1e21_V_per_m2": -0.52, "asymmetry": 0, "Vzz_axis": "along c", "contact_hyperfine_field_T": null}}}, "ground_state": {"method": "r²SCAN", "program": "dft", "energy_above_hull_meV_per_atom": 136, "magnetic_order": "antiferromagnetic"}, "notes_on_the_results": {"notes": ["At Ru the calculation gives a contact hyperfine field of zero.", "By Löwdin's projections, Ru's d orbitals hold 7.35 electrons, and dxy + dx²−y² − (dxz + dyz)/2 − dz² is −0.03, with z along the axis of Vzz. These counts move charge from anions to cations, so they compare only between sites with like neighbours, and to about 0.03 electron. A positive imbalance makes Vzz more positive, but uneven p orbitals, which aren't counted, often outweigh it."]}, "run_times": {"this_property": ["r²SCAN single point with electric field gradients, 2 runs (4 atoms, spin-polarised): 1.7 min (19,800 k-points) and 1.8 min (7,680 k-points) on 16 vCPUs.", "r²SCAN single point (4 atoms, 4,056 k-points, spin-polarised): 24 s on 16 vCPUs (AMD EPYC).", "Together these used 61 vCPU-minutes."]}}